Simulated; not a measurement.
{"formula": "CuMoO4", "space_group": "P2/c", "property": "a calculation that gave no result", "of": {"calculation": "magnetocrystalline anisotropy", "settings": {"functional": "r2SCAN", "self-consistent": false}}, "method": {"name": "magnetocrystalline anisotropy, for the crystal as relaxed in r²SCAN+U (U = 3 eV on Cu and 2.7 eV on Mo)", "program": "dft"}, "notes": ["The remaining notes are on the crystal's structure and ground state.", "In our tests on ten oxides and oxychlorides of divalent Cu, the gap in r²SCAN with a U missed measured ones by 0.4 eV on average, and was from 1.0 too narrow to 0.4 too wide.", "r²SCAN+U can choose the wrong magnetic order, or give one to a crystal that really has none."], "caution": "The crystal's structure or ground state is in some doubt; see the notes after the results.", "structure": {"cell": {"a": 4.651, "b": 5.832, "c": 4.818, "beta": 92.09}, "sites": [["Cu", "2e", 0, 0.1748, 0.25], ["Mo", "2f", 0.5, 0.6829, 0.25], ["O", "4g", 0.2408, 0.1335, 0.5783], ["O", "4g", 0.2836, 0.3947, 0.0566]], "relaxed_in": "r²SCAN+U (U = 3 eV on Cu and 2.7 eV on Mo)", "starting_structure": "a calculated one from the Open Quantum Materials Database"}, "ground_state": {"method": "r²SCAN+U", "program": "dft", "energy_above_hull_meV_per_atom": 17, "magnetic_order": "antiferromagnetic"}, "notes_on_the_results": {"notes": ["The anisotropy is not settled, since second variation couldn't be solved, and self-consistent runs alone aren't made for an order of so low a symmetry. The finest k-mesh has 75 points, with a smearing of 0.05 eV.", "The remaining notes are on the crystal's structure and ground state.", "The crystal lies 17 meV per atom above another structure of this formula, a measured one (COD 1535336) in space group P-1."]}, "run_times": {"this_calculation": ["r²SCAN single point with force-theorem magnetic anisotropy, stopped by an error (24 atoms, 40 k-points, spin-polarised): 33 s on 16 vCPUs (AMD EPYC).", "r²SCAN single point (24 atoms, 40 k-points, spin-polarised): 39 s on 4 vCPUs (AMD EPYC).", "r²SCAN single point (24 atoms, 75 k-points, spin-polarised): 21 s on 16 vCPUs (AMD EPYC).", "pymatgen, Ewald sums of magnetic dipoles: 1 s on 4 vCPUs (AMD EPYC).", "Together these used 17 vCPU-minutes."]}}